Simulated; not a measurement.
{"formula": "BaSnF6", "space_group": "R-3", "property": "orbital make-up of the electronic states", "method": {"name": "r²SCAN, with Löwdin's projections of the states", "program": "our DFT code", "known_error": "In our tests on 61 crystals, our DFT code and VASP agreed within 0.05 eV on a centre and 1 point on a share nine times in ten, but another choice of orbitals often changes a share by 10 to 60% of itself, and typically moves a centre by 0.1 eV, or by 0.3 for an early metal's d and 0.7 for a metal's p."}, "notes": ["Our DFT code projects the states on free atoms' orbitals, made orthogonal by Löwdin's method, and our own script averages over energy, so counts and shares are approximate.", "A shell's centre is the mean energy of the middle 80% of its filled states, over all its element's atoms, and its marks are the means around their 10% and 90% points. Its count includes its share of the bonds, so a formally empty shell has one too.", "What a shell has below the lowest energy that is counted, as in the 2s bands of N, O and F, is left out, so its count can be short.", "Energies are from the valence-band top, and states are counted down to −12 eV, or −17 for Ba 5p and Sn 5s. A shell may have gaps between its marks, so its centre is a mean and needn't be a level. Weight in a distant band can pull a mark far out, and the centre too.", "The shares of the highest filled and the lowest empty state are means over any states that are degenerate with them. Those within 0.3 eV can differ, since a flatter band nearby can outweigh that state.", "The empty d shell of Ba is projected on for the shares, and not for the counts.", "The d shell of Ba is wide enough to take in part of the neighbours' states, so its weight in the filled states can be too high.", "These states are calculated without spin–orbit coupling, which would split Ba 5p and Sn 5p.", "The remaining notes are on the crystal's structure and ground state.", "The gap of a halide in r²SCAN is typically 25 to 35% too narrow, by our tests."], "caution": "Some of these results are doubtful; see the notes after them.", "structure": {"cell": {"a": 7.405, "c": 7.383}, "sites": [["Ba", "3a", 0, 0, 0], ["Sn", "3b", 0, 0, 0.5], ["F", "18f", 0.0668, 0.2346, 0.6656]], "relaxed_in": "r²SCAN", "starting_structure": "a calculated one from the Materials Project"}, "values": {"filled_shells": {"Ba 5p": {"electrons_per_atom": 6.0, "centre_eV": -8.11, "lower_mark_eV": -8.2, "upper_mark_eV": -7.2}, "Sn 5s": {"electrons_per_atom": 0.5, "centre_eV": -4.94, "lower_mark_eV": -5.1, "upper_mark_eV": -4.8}, "Sn 5p": {"electrons_per_atom": 0.7, "centre_eV": -2.7, "lower_mark_eV": -3.1, "upper_mark_eV": -1.8}, "F 2p": {"electrons_per_atom": 5.7, "centre_eV": -1.14, "lower_mark_eV": -3.1, "upper_mark_eV": -0.2}}, "shares_within_0.3_eV_of_the_valence_band_top_percent": {"F 2p": 99, "the rest": 1}, "shares_within_0.3_eV_of_the_conduction_band_bottom_percent": {"Sn 5s": 38, "F 2p": 20, "the rest": 42}, "shares_of_the_highest_filled_state_percent": {"F 2p": 99}, "shares_of_the_lowest_empty_state_percent": {"Sn 5s": 35, "F 2p": 18, "the rest": 47}}, "ground_state": {"method": "r²SCAN", "program": "our DFT code", "energy_above_hull_meV_per_atom": 0, "magnetic_order": "none"}, "notes_on_the_results": {"notes": ["The highest energy at which Ba 5p holds most of the states is −7.98 eV, and the next band begins 2.80 eV above that.", "The rest of the states lies in shells that aren't named, such as most elements' outer s, or in no orbital, as between the atoms. At the conduction-band bottom it is so large that the named shells are a poor description. Most metals' empty p shells aren't projected on, so their neighbours' counts and shares take in part of that weight."]}, "run_times": {"this_property": ["Our DFT code, r²SCAN single point with density of states, 2 runs (8 atoms, 5×5×5 k-mesh, 12×12×12 k-mesh for the density of states): 7 to 10 s each on 16 vCPUs (AMD EPYC).", "Of these, the runs added for the analysis of the shells used 1.9 vCPU-minutes.", "Of these, the runs added for the analysis of the band edges used 2.7 vCPU-minutes."]}}